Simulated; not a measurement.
{"step": "Si2H6* → 2 SiH3*", "covered_by": "Si*, 20 in the cell, or 12.6 a nm²", "face": "MnP-type RhSi(011)", "about": "Part of a network of reactions for the thermal atomic layer deposition of RhSi on itself. The slab was cut from the crystal at rev-vdW-DF2's lattice (a = 5.570, b = 3.107, c = 6.393 Å), and is 7.0 Å thick, with its lowest 50% of atoms held and Si outermost. In rev-vdW-DF2 it had the lowest surface energy of 38 endings of 9 low-index faces that aren't polar, each in its smallest cell, at chemical potentials midway between those of the film's equilibria with its two neighbouring solids. In rev-vdW-DF2's tests of this slab with Cl, CO and an adatom, a finer k-mesh than the energies' moved an energy of adsorption by up to 0.02 eV (1.2%), and more held layers by 0.05 eV (3.8%), where the percentages are of those energies' mean size. The film is taken to be this form of the crystal, though it may grow in another, or be amorphous.", "method": "Plane-wave PAW DFT in our DFT code. rev-vdW-DF2 made the structures and vibrations, from starts that learned potentials proposed, and r²SCAN+rVV10, optB88-vdW and RPBE are single points on those structures. optB88-vdW is close kin to rev-vdW-DF2, so their agreement shows little. RPBE has no dispersion, so it binds large fragments too weakly, to the slab and to each other. A star marks what is adsorbed. Energies are electronic, with no zero-point energy unless they say so. PET-MAD ran with D3 dispersion. The slab is Rh48Si48, with its lowest 48 atoms held, in a cell of 1.58 nm² by 27.5 Å, with a dipole correction. Its k-mesh is 2×2 shifted for structures and 2×2 shifted for energies, which are extrapolated from a Gaussian smearing of 0.2 eV. Each energy had a search for lower electronic states. rev-vdW-DF2's also tested for a magnet, and the other methods have spin only where it found one. In a bond or a structure the slab's atoms are marked (s) and the layer's (l), and z is from the slab's highest atom under the layer alone. Atoms count as bonded within 1.22 times the sum of their covalent radii plus 0.1 Å, and hollows of different stacking aren't told apart. Wavenumbers are with the slab held still, so by the reduced mass the stretch of a bond to one of its atoms is too low, by up to about half where that atom is much the lighter. The layer is held still too, so the stretch of a heavy atom's bond to one of its light atoms can be several times too low. The layer serves as the surface. Its atoms stay near their places in the lowest arrangement found in which all touch the slab, and none of the slab's moves by over about 1.8 Å. Each energy is taken against that layer alone. Whatever the equation names is added to the whole layer. Whether such a layer would form, or last at a process's temperature, isn't tested here. Each reactant and product is at its lowest found, in a cell of its own with the whole layer. But Si2H6* was sought by landing the free molecule, so a lower form may lie behind a barrier. A path may pass through such a form, and the values still count from the given one.", "the_layer_alone_in_rev-vdW-DF2": {"copies_by_their_bonds": {"Si to 2 Rh and 1 Si": 8, "Si to 1 Rh and 1 Si": 7, "Si to 1 Si": 3, "Si to 2 Rh": 1, "Si to 1 Rh and 2 Si": 1}, "contacts_of_bonding_length_between_copies": {"Si–Si": 27}}, "search": "The learned potential PET-MAD began 18 scans and 40 guesses with the bonds half made, and refined the lowest. DFT tried 2 of its lowest paths, and a lower one may exist. Moves between sites are taken to be faster than the step.", "known_errors": ["Against 15 barriers of small molecules on Ru, Rh, Ir and NiAl, derived from measurements (three are those of functionals that match molecular beams, one of them RPBE), the mean absolute error was 0.41 eV (46% of the mean size) in rev-vdW-DF2, 0.50 (55%) in r²SCAN+rVV10, 0.35 (39%) in optB88-vdW and 0.16 (18%) in RPBE. On average rev-vdW-DF2 put the 7 from the gas 0.56 eV (77%) too low, the 5 splittings on the surface 0.29 eV (31%) too low and the 3 recombinations 0.28 eV (22%) too high. In rev-vdW-DF2, 29 differences between them of over 0.2 eV (0.87 on average) were 58% off, and 86% had the right sign. So rev-vdW-DF2 missed our pass mark (0.2 eV and 25%, with differences under 50% off and 85% right in sign). RPBE met it. Trends between faces are barely tested. No measured case had a halogen, a precursor or a large ligand, or was on Mo or a silicide.", "That check is of clean faces. Among spectators only two values were checked, water's binding among O on Ru and CO's barrier to burning among O on Rh (with 0.44 of a layer, against the measured 0.5), and the mean absolute error was 0.18 eV (20% of the mean size) in rev-vdW-DF2, 0.33 (37%) in r²SCAN+rVV10, 0.18 (21%) in optB88-vdW and 0.27 (30%) in RPBE. These are too few for a pass.", "A lower arrangement may exist. A fragment that is no step's reactant has seldom had such a start.", "Of 161 random states and tops on covered faces, a search twice as long from another seed found one lower by over 0.1 eV for 29 (18%), by 1.12 eV at most, and only a higher one for 25. It found one for 1 of the 2 that had none.", "In 14 random cases with no spin in the narrower cells, VASP's r²SCAN+rVV10 gave the saddles' heights over their two ends within 0.008 eV of this program's on average (1.0% of their mean size), and 0.04 eV at worst."], "outcome": "The top is a saddle that was converged on DFT's forces, with a negative curvature along its mode. DFT relaxations from its two sides gave the structures before and after it. Those could stop at 0.05 eV/Å, so either may be a shelf and no true minimum.", "top_above_the_reactants_eV": {"covered": {"rev-vdW-DF2": 0.79, "r²SCAN+rVV10": 0.76, "optB88-vdW": 0.9, "RPBE": 0.99, "range": "0.23 eV, 27% of their mean size (0.14 eV without RPBE)"}, "clean": {"rev-vdW-DF2": 0.29, "r²SCAN+rVV10": 0.34, "optB88-vdW": 0.22, "RPBE": 0.27}}, "top_above_the_free_molecule_eV": {"covered": {"rev-vdW-DF2": 0.35, "r²SCAN+rVV10": 0.34, "optB88-vdW": 0.38, "RPBE": 1.22, "range": "0.88 eV, 154% of their mean size (0.04 eV without RPBE)", "signs": "agree"}, "clean": {"rev-vdW-DF2": -1.0, "r²SCAN+rVV10": -1.12, "optB88-vdW": -0.87, "RPBE": 0.03}}, "top_above_the_products_eV": {"covered": {"rev-vdW-DF2": 1.77, "r²SCAN+rVV10": 1.94, "optB88-vdW": 1.86, "RPBE": 1.99, "range": "0.22 eV, 12% of their mean size (0.17 eV without RPBE)"}, "clean": {"rev-vdW-DF2": 1.4, "r²SCAN+rVV10": 1.52, "optB88-vdW": 1.32, "RPBE": 1.33}}, "reaction_energy_eV": {"covered": {"rev-vdW-DF2": -0.98, "r²SCAN+rVV10": -1.18, "optB88-vdW": -0.96, "RPBE": -1.0, "range": "0.22 eV, 21% of their mean size (0.22 eV without RPBE)", "signs": "agree"}}, "rise_of_the_top_from_the_clean_face_eV": {"rev-vdW-DF2": 1.35, "r²SCAN+rVV10": 1.46, "optB88-vdW": 1.24, "RPBE": 1.18, "range": "0.28 eV, 21% of their mean size (0.22 eV without RPBE)", "signs": "agree"}, "rates": {"about": "By transition-state theory, at kT/h over the highest in free energy of the top and the two sides, with no tunnelling, diffusion or count of equivalent paths. Where two fragments meet, a constant is per site, and is to be multiplied by both coverages. The adsorbate's atoms vibrate harmonically on a rigid slab, with imaginary modes and those under 50 cm⁻¹ raised to that, which understates the entropy of what is loosely bound. They leave out the layer's own vibrations and the entropy of its arrangements.", "°C": [200, 300, 400], "forward": {"rev-vdW-DF2_zero_point_change_to_the_top_eV": -0.06, "rev-vdW-DF2_prefactor_over_the_top_at_300_°C_per_s": "4.1e+11", "log10_rate_constant_per_s": {"rev-vdW-DF2": [3.8, 5.2, 6.2], "r²SCAN+rVV10": [4.1, 5.5, 6.4], "optB88-vdW": [2.7, 4.2, 5.4], "RPBE": [1.7, 3.5, 4.7], "range": [2.4, 2.0, 1.7], "range_without_RPBE": [1.4, 1.3, 1.0]}}, "backward": {"rev-vdW-DF2_zero_point_change_to_the_top_eV": -0.05, "rev-vdW-DF2_prefactor_over_the_top_at_300_°C_per_s": "4.6e+11", "log10_rate_constant_per_s": {"rev-vdW-DF2": [-6.7, -3.5, -1.2], "r²SCAN+rVV10": [-8.5, -5.0, -2.5], "optB88-vdW": [-7.6, -4.2, -1.8], "RPBE": [-8.9, -5.3, -2.8], "range": [2.2, 1.8, 1.6], "range_without_RPBE": [1.8, 1.5, 1.3]}}, "from_the_gas": {"about": "Of an ideal gas that is trapped at every collision, and then either leaves or takes this step, on 15 sites a nm².", "collisions_per_site_and_s_at_10_Pa": [10000.0, 9300.0, 8600.0], "log10_chance_per_collision": {"rev-vdW-DF2": [-7.0, -6.2, -5.7], "r²SCAN+rVV10": [-6.8, -6.1, -5.6], "optB88-vdW": [-7.2, -6.4, -5.8], "RPBE": [-16.2, -13.8, -12.1], "range": [9.4, 7.7, 6.5], "range_without_RPBE": [0.4, 0.3, 0.2]}}}, "in_rev-vdW-DF2": {"apart": {"Si2H6*": "no bond to the slab", "SiH3*": "Si to 1 Si"}, "along_the_path": {"before": {"eV_against_the_top_on_the_structures_mesh": -0.74, "parting_Si1–Si5_Å": 2.36, "bonded": "no bond to the slab"}, "top": {"eV_against_the_top_on_the_structures_mesh": 0.0, "parting_Si1–Si5_Å": 2.6, "bonded": "Si to 1 Si (×2)"}, "after": {"eV_against_the_top_on_the_structures_mesh": -1.5, "parting_Si1–Si5_Å": 4.57, "bonded": "Si to 1 Si (×2)"}}, "at_the_top": {"bonds_to_the_slab_Å": {"Si1–Si(l)": [2.76], "Si5–Si(l)": [2.59]}, "own_bonds_Å": {"Si1–H2": 1.49, "Si1–H3": 1.49, "Si1–H4": 1.51, "Si1–Si5": 2.6, "Si5–H6": 1.51, "Si5–H7": 1.5, "Si5–H8": 1.51}, "bader_charge_e": 0.02, "bader_charges_e": {"Si1": 1.96, "H2": -0.63, "H3": -0.62, "H4": -0.61, "Si5": 1.8, "H6": -0.62, "H7": -0.64, "H8": -0.62}, "work_function_eV": {"the_layer_alone": 4.66, "with_it": 4.62}, "wavenumbers_cm-1": "297i 49 91 94 125 156 190 251 397 434 464 561 672 718 827 856 880 936 1897 2021 2044 2118 2127 2162", "structure_Å": "Si1 0.00 0.00 3.28; H2 1.44 -0.30 3.01; H3 -0.22 0.83 4.50; H4 -1.16 0.06 2.32; Si5 -0.66 -2.34 4.20; H6 -0.33 -3.82 4.25; H7 -2.14 -2.20 4.38; H8 0.03 -1.87 5.46; Si(l) 0.62 2.20 1.73; Si(l) -0.40 -2.76 1.66"}}, "notes": ["Si2H6* is bound differently on the clean face (Si to 2 Rh and 1 Si (×2); H to 1 Rh (×2)), so the two faces' values are of unlike states.", "Si2H6* is taken as it lands from the gas, with no full bond from its Si to the slab. A form with one may be much lower, and may be the one in which it lands on another face.", "In RPBE the reactant lies above the free molecule at this structure, so barriers and rates from that state mean little there."], "doubts": ["Some of these results are doubtful; see the notes after them."], "notes_on_the_results": {"doubts": ["In rev-vdW-DF2 4 of 6 starts of Si2H6* on the clean face didn't stay as they were. The lowest of those became SiH3SiH2* + H*, 0.06 eV above the given state, which may be short-lived.", "In rev-vdW-DF2 1 of 5 starts of SiH3* on the clean face didn't stay as they were. The lowest of those became SiH2* + H*, 0.12 eV below the given state, which may be short-lived."]}, "run_times": ["a search for a fragment's layers with the learned potential PET-MAD (132 atoms): 6,828 s on 16 vCPUs (AMD EPYC).", "anneals by molecular dynamics, and relaxations with a learned potential, and not DFT (116 atoms): 104 s on one shared H100.", "relaxations with a learned potential, and not DFT (116 atoms): 1 s on one shared H100.", "rev-vdW-DF2 relaxation of a slab in our DFT code, 4 runs (116 atoms): 104 to 206 s each on 16 vCPUs (AMD EPYC).", "rev-vdW-DF2 single point on a slab in our DFT code, with a search for lower electronic states, 4 runs (116 to 124 atoms): 54 to 609 s each on 16 vCPUs (AMD EPYC, Intel Xeon).", "a search for a fragment's poses with the learned potential PET-MAD (124 atoms): 293 s on 16 vCPUs (Intel Xeon).", "a search for a step's saddles with the learned potential PET-MAD (124 atoms): 2,500 s on 16 vCPUs (AMD EPYC).", "rev-vdW-DF2 search for a saddle and its ends in our DFT code, with the learned potential PET-MAD choosing the steps (124 atoms): 1,979 s on 16 vCPUs (Intel Xeon).", "r²SCAN+rVV10 single point on a slab in our DFT code, with a search for lower electronic states, 2 runs (116 to 124 atoms): 153 to 276 s each on 16 vCPUs (AMD EPYC, Intel Xeon).", "optB88-vdW single point on a slab in our DFT code, with a search for lower electronic states, 2 runs (116 to 124 atoms): 81 to 109 s each on 16 vCPUs (Intel Xeon).", "RPBE single point on a slab in our DFT code, with a search for lower electronic states, 2 runs (116 to 124 atoms): 56 to 75 s each on 16 vCPUs (Intel Xeon).", "rev-vdW-DF2 force constants of an adsorbate by finite differences in our DFT code, 2 runs (124 atoms): 605 to 1,099 s each on 16 vCPUs (AMD EPYC, Intel Xeon)."]}